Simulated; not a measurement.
{"formula": "C10H16N2O8", "space_group": "P-1", "property": "orbital make-up of the electronic states", "method": {"name": "r²SCAN+rVV10, with Löwdin's projections of the states", "program": "our DFT code", "known_error": "In our tests on 61 crystals, our DFT code and VASP agreed within 0.05 eV on a centre and 1 point on a share nine times in ten, but another choice of orbitals often changes a share by 10 to 60% of itself, and typically moves a centre by 0.1 eV, or by 0.3 for an early metal's d and 0.7 for a metal's p."}, "notes": ["Our DFT code projects the states on free atoms' orbitals, made orthogonal by Löwdin's method, and our own script averages over energy, so counts and shares are approximate.", "A shell's centre is the mean energy of the middle 80% of its filled states, over all its element's atoms, and its marks are the means around their 10% and 90% points. Its count includes its share of the bonds, so a formally empty shell has one too.", "What a shell has below the lowest energy that is counted, as in the 2s bands of N, O and F, is left out, so its count can be short.", "Energies are from the valence-band top, and states are counted down to −12 eV. A shell may have gaps between its marks, so its centre is a mean and needn't be a level. Weight in a distant band can pull a mark far out, and the centre too.", "The shares of the highest filled and the lowest empty state are means over any states that are degenerate with them. Those within 0.3 eV can differ, since a flatter band nearby can outweigh that state.", "The rest of the states lies in shells that aren't named, such as most elements' outer s, or in no orbital, as between the atoms.", "The remaining notes are on the crystal's structure and ground state.", "In a crystal of molecules, the gap in r²SCAN+rVV10 was typically 35 to 45% narrower than by G₀W₀ in our tests."], "values": {"filled_shells": {"C 2p": {"electrons_per_atom": 2.5, "centre_eV": -4.77, "lower_mark_eV": -9.2, "upper_mark_eV": -0.9}, "H 1s": {"electrons_per_atom": 0.6, "centre_eV": -5.73, "lower_mark_eV": -9.5, "upper_mark_eV": -2.5}, "O 2p": {"electrons_per_atom": 4.7, "centre_eV": -2.76, "lower_mark_eV": -7.4, "upper_mark_eV": -0.2}, "N 2p": {"electrons_per_atom": 3.9, "centre_eV": -6.57, "lower_mark_eV": -8.6, "upper_mark_eV": -3.5}}, "shares_within_0.3_eV_of_the_valence_band_top_percent": {"O 2p": 84, "C 2p": 10, "N 2p": 2, "H 1s": 1, "the rest": 2}, "shares_within_0.3_eV_of_the_conduction_band_bottom_percent": {"C 2p": 70, "O 2p": 27, "the rest": 3}, "shares_of_the_highest_filled_state_percent": {"O 2p": 87, "C 2p": 6, "N 2p": 2, "H 1s": 1, "the rest": 3}, "shares_of_the_lowest_empty_state_percent": {"C 2p": 71, "O 2p": 26, "the rest": 3}}, "structure": {"cell": {"a": 5.734, "b": 6.216, "c": 8.76, "alpha": 91.97, "beta": 96.36, "gamma": 105.37}, "sites": [["C", "2i", 0.0323, 0.2576, 0.3248], ["C", "2i", 0.1521, 0.2966, 0.7012], ["C", "2i", 0.2585, 0.2609, 0.4256], ["C", "2i", 0.3082, 0.2754, 0.5793], ["C", "2i", 0.4184, 0.9796, 0.0634], ["H", "2i", 0.1414, 0.7658, 0.4953], ["H", "2i", 0.196, 0.7105, 0.1557], ["H", "2i", 0.2018, 0.6731, 0.9651], ["H", "2i", 0.2725, 0.0618, 0.0447], ["H", "2i", 0.4067, 0.2573, 0.3594], ["H", "2i", 0.4432, 0.6574, 0.0935], ["H", "2i", 0.4942, 0.2821, 0.6249], ["H", "2i", 0.4758, 0.9593, 0.8249], ["O", "2i", 0.0395, 0.2712, 0.1858], ["O", "2i", 0.0792, 0.7488, 0.3343], ["O", "2i", 0.1719, 0.7618, 0.6156], ["O", "2i", 0.2549, 0.3575, 0.8346], ["N", "2i", 0.3067, 0.7362, 0.0682]], "relaxed_in": "r²SCAN+rVV10", "starting_structure": "a measured one from the Crystallography Open Database"}, "ground_state": {"method": "r²SCAN+rVV10", "program": "our DFT code", "energy_above_hull_meV_per_atom": 161, "magnetic_order": "none"}, "notes_on_the_results": {"notes": ["The remaining notes are on the crystal's structure and ground state.", "Its volume ends 5% smaller than in the measured structure from which it began. The calculation leaves out thermal and zero-point expansion."]}, "run_times": {"this_property": ["Our DFT code, r²SCAN+rVV10 single point with density of states (36 atoms, 75 k-points, 700-point k-mesh for the density of states): 1.7 min on 16 vCPUs (Intel Xeon)."]}}